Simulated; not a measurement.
{"material": "amorphous SiO₂/largely crystalline HfO₂ with an oxide layer of 75% Ta and 25% Mg", "family": "dipole layers between amorphous silica and largely crystalline hafnia", "design": {"dopant": "Mg", "codopant": "Ta", "share": 75}, "added_cations_1e14_per_cm2": {"Mg": 1.81, "Ta": 5.44}, "method": "Learned potentials made this structure. NEP89 quenched the two films, and PET-MAD relaxed them, and then, with every mass set to 25 u, melted the middle of the stack at 5000 K, held it at 3200 K for 4.5 ps, cooled it to 1400 K in 9 ps and then to 100 K, and relaxed it. r²SCAN at 500 eV (PAW, Γ point, dipole correction) then relaxed it for up to 12 steps, towards 0.12 eV/Å. Atoms tagged 0 stayed where the potentials put them, and those tagged 2 moved as one body. The undoped stacks' and crystalline oxides' values were calculated beforehand in the DFT code, with the same PAW files. A threshold shift is the vacuum step of a blank, which is the same stack with a layer of HfO₂, less this stack's.", "check_against_measurements": "This method missed its check: for six elements, differences between mean shifts were 0.32 V off, where 0.25 was allowed and predicting no change gives 0.44. That supports a large change's direction, and not its size. The other quantities are unchecked.", "limits": "There is no silicon channel, gate metal or fixed charge, and the layer was put at the interface by hand. The potentials have no explicit long-range electrostatics. PET-MAD's energies favour large dipoles more than r²SCAN's do, so it probably exaggerates differences between layers. The slab's free faces can set its gap. The melt's height is fixed by an assumed volume for each oxide, which the added thickness mostly repeats.", "note": "This is one small glass. Its step scatters from glass to glass by 0.6 to 1.2 V, depending on the layer, so only the mean of many is a prediction. A state's shares are as the DFT code divides it among the atoms, and another division would give other shares.", "zero_of_the_shifts": "The blank only adds HfO₂ to HfO₂, which should shift nothing, yet its vacuum step lies 0.26 ± 0.05 V from that of the stack with no layer, for an unknown cause. So the zero of these shifts is unsure by about that much, and those from the blank were mostly more negative than the measured ones. This layer's mean shift is negative from the blank and positive from the stack with no layer, so the calculation doesn't show which way it moves a threshold.", "threshold_shift_of_all_cells_V": {"mean": -0.148, "standard_error": 0.067, "cells": 127, "mean_from_the_stack_with_no_layer": 0.116}, "r2SCAN": {"vacuum_step_hafnia_less_silica_eV": -1.997, "slab_gap_eV": 3.448, "highest_filled_state_shares": {"O": 0.95, "Si": 0.01, "Hf": 0.0, "Ta": 0.03, "Mg": 0.01}, "lowest_empty_state_shares": {"O": 0.37, "Si": 0.0, "Hf": 0.24, "Ta": 0.39, "Mg": 0.0}, "threshold_shift_V": 0.308, "largest_force_left_eV_per_angstrom": 0.107, "dopants": {"Mg": {"effective_coordination_number": 3.9, "oxygen_bond_angstrom": 2.003, "share_of_its_oxygens_on_Si": 0.38, "share_of_its_oxygens_on_Hf": 0.62}, "Ta": {"effective_coordination_number": 4.93, "oxygen_bond_angstrom": 1.939, "share_of_its_oxygens_on_Si": 0.24, "share_of_its_oxygens_on_Hf": 0.52}}, "Si_O_Si_bridges": 44, "oxygens_on_one_Si": 9, "O_O_bonds": 0}, "structure_from_the_learned_potentials": {"cell_angstrom": [10.5, 10.5, 29.0], "elements": "O O O O O O O O O Si O O Si Si O Si Si Si O O O O O O O Si O O O O O Si O O O O O O O O O O Si Si Si O Si O O O Si O O O Si Si O O Si Si Si O Si O Si Si O O Si O Si Si O Hf O O O O O O O Hf Hf O O O Hf Hf O Hf O O O Hf Hf O Hf O O O Hf O O O O O O Hf O O O O Hf O O Hf O Hf Hf O O O O Hf O Hf O O O O O Hf O Hf Hf O Hf Hf O Hf O Hf O O O Ta O O O O Ta O Mg Ta O Ta O O O O Ta O O Mg O O Ta O O", "tags": "1001000100101011101011011101100011011110001100100000001011101111101100002221211212211121211222111111121212112122211111221221121112222212212221221111111111111111111111111", "positions_angstrom": [[9.788, 9.497, 9.653], [7.977, 2.748, 6.729], [0.426, 9.484, 7.311], [0.122, 2.967, 14.012], [2.584, 2.646, 5.601], [4.185, 0.449, 6.062], [9.515, 9.741, 5.124], [1.77, 5.494, 9.876], [2.039, 4.202, 7.627], [7.746, 1.691, 7.924], [1.064, 9.796, 11.695], [6.371, 1.012, 7.467], [2.455, 0.396, 9.134], [0.568, 9.525, 5.684], [5.372, 5.666, 10.689], [5.221, 4.721, 9.41], [0.991, 6.015, 11.279], [9.56, 9.828, 8.099], [6.264, 0.508, 10.176], [1.297, 8.131, 5.187], [8.41, 5.874, 10.127], [1.735, 1.383, 10.166], [8.597, 4.931, 5.487], [6.013, 3.952, 14.663], [7.593, 2.38, 9.394], [10.467, 3.197, 12.388], [0.085, 3.268, 6.099], [5.436, 7.164, 12.82], [5.553, 8.649, 10.608], [8.351, 9.051, 7.343], [9.152, 0.88, 7.929], [5.559, 10.349, 6.72], [0.019, 1.65, 11.927], [10.003, 5.911, 12.079], [2.138, 6.81, 7.363], [1.888, 9.388, 9.293], [0.56, 7.438, 10.521], [2.621, 1.323, 12.66], [1.863, 6.628, 12.549], [9.245, 4.48, 8.071], [2.243, 1.184, 7.753], [7.773, 6.522, 7.438], [8.618, 5.248, 11.618], [5.858, 8.618, 12.238], [9.147, 3.828, 6.563], [1.614, 5.299, 5.304], [1.408, 0.891, 11.663], [8.038, 7.598, 5.102], [1.598, 0.23, 5.351], [6.657, 4.666, 8.698], [1.607, 3.85, 6.109], [4.051, 5.562, 8.621], [10.165, 6.702, 6.467], [6.602, 9.758, 5.58], [6.325, 2.13, 10.399], [1.216, 6.734, 6.028], [0.089, 2.185, 16.385], [4.953, 1.537, 14.289], [5.281, 9.856, 9.556], [2.69, 1.112, 6.184], [5.637, 5.675, 12.249], [9.029, 3.672, 11.818], [0.696, 8.972, 10.315], [3.949, 0.241, 9.647], [0.348, 1.592, 14.864], [8.066, 5.465, 8.619], [5.076, 3.13, 9.901], [6.498, 2.449, 12.0], [8.619, 6.443, 6.065], [5.19, 9.317, 7.952], [2.451, 5.576, 8.375], [8.099, 9.102, 5.731], [5.494, 4.052, 22.081], [4.025, 7.553, 23.468], [2.729, 2.306, 23.844], [4.631, 7.378, 19.292], [5.171, 9.302, 23.894], [7.057, 7.846, 18.117], [2.986, 3.713, 15.001], [8.024, 4.054, 21.891], [8.187, 8.965, 15.68], [6.611, 5.802, 22.372], [1.36, 2.306, 22.369], [1.456, 2.358, 20.261], [3.566, 9.572, 18.756], [7.926, 2.516, 15.56], [1.362, 9.304, 22.366], [0.47, 5.856, 17.658], [10.422, 2.302, 23.895], [2.447, 0.647, 19.767], [7.449, 8.787, 12.655], [2.73, 9.307, 23.841], [2.728, 5.808, 23.842], [4.024, 0.552, 23.471], [8.324, 4.117, 19.777], [1.952, 7.566, 17.836], [2.76, 3.944, 19.777], [2.144, 8.951, 14.79], [4.597, 4.36, 19.218], [9.582, 4.363, 17.52], [5.597, 9.102, 18.676], [2.775, 7.554, 21.884], [1.577, 9.31, 20.285], [5.169, 5.802, 23.894], [8.595, 0.607, 17.556], [7.979, 5.805, 23.848], [6.978, 5.786, 20.079], [5.447, 2.562, 18.608], [0.244, 4.055, 22.082], [6.665, 9.315, 20.304], [0.246, 7.555, 22.081], [10.423, 9.304, 23.894], [9.275, 7.554, 23.474], [7.587, 0.611, 13.835], [6.823, 2.369, 20.312], [3.623, 0.038, 14.186], [9.594, 7.378, 17.911], [2.371, 9.48, 16.93], [4.023, 4.052, 23.472], [8.025, 0.554, 21.889], [9.04, 9.377, 19.371], [7.981, 2.306, 23.849], [8.026, 7.553, 21.89], [2.404, 2.586, 16.655], [1.887, 5.818, 20.088], [6.612, 2.304, 22.374], [9.165, 2.305, 19.272], [2.018, 0.855, 17.803], [4.462, 4.776, 12.933], [2.774, 0.554, 21.885], [5.496, 0.554, 22.082], [9.277, 0.553, 23.472], [0.246, 0.554, 22.078], [1.36, 5.806, 22.368], [2.725, 7.684, 19.698], [5.171, 2.303, 23.898], [6.612, 9.304, 22.371], [7.939, 0.661, 19.664], [5.498, 7.553, 22.081], [9.274, 4.053, 23.475], [7.98, 9.306, 23.847], [8.35, 7.358, 19.704], [2.772, 4.054, 21.887], [10.422, 5.804, 23.896], [4.077, 9.964, 16.066], [8.828, 2.623, 17.14], [0.311, 9.551, 16.77], [3.92, 1.993, 19.801], [10.159, 8.181, 13.838], [9.55, 5.718, 19.798], [4.403, 4.992, 15.085], [1.869, 4.158, 17.893], [5.639, 5.875, 18.499], [9.155, 9.214, 17.339], [0.662, 6.239, 15.726], [8.73, 9.452, 13.954], [7.197, 3.602, 18.074], [6.212, 0.577, 18.495], [7.243, 5.372, 12.467], [4.826, 9.624, 12.961], [1.463, 7.251, 14.296], [1.258, 4.116, 11.968], [10.068, 0.312, 14.355], [2.934, 3.427, 12.883], [5.007, 5.573, 16.687], [3.193, 6.468, 14.789], [6.609, 2.231, 13.932], [1.936, 1.198, 15.132], [4.282, 2.465, 17.035]]}, "structure_after_r2SCAN": {"cell_angstrom": [10.5, 10.5, 29.0], "elements": "O O O O O O O O O Si O O Si Si O Si Si Si O O O O O O O Si O O O O O Si O O O O O O O O O O Si Si Si O Si O O O Si O O O Si Si O O Si Si Si O Si O Si Si O O Si O Si Si O Hf O O O O O O O Hf Hf O O O Hf Hf O Hf O O O Hf Hf O Hf O O O Hf O O O O O O Hf O O O O Hf O O Hf O Hf Hf O O O O Hf O Hf O O O O O Hf O Hf Hf O Hf Hf O Hf O Hf O O O Ta O O O O Ta O Mg Ta O Ta O O O O Ta O O Mg O O Ta O O", "tags": "1001000100101011101011011101100011011110001100100000001011101111101100002221211212211121211222111111121212112122211111221221121112222212212221221111111111111111111111111", "positions_angstrom": [[9.765, 9.522, 9.662], [7.977, 2.748, 6.729], [0.426, 9.484, 7.311], [0.087, 3.124, 13.917], [2.584, 2.646, 5.601], [4.185, 0.449, 6.062], [9.515, 9.741, 5.124], [1.763, 5.583, 9.872], [2.039, 4.202, 7.627], [7.746, 1.691, 7.924], [1.002, 9.9, 11.708], [6.371, 1.012, 7.467], [2.451, 0.449, 9.148], [0.568, 9.525, 5.684], [5.404, 5.715, 10.641], [5.219, 4.736, 9.39], [0.949, 6.068, 11.295], [9.56, 9.828, 8.099], [6.245, 0.526, 10.201], [1.297, 8.131, 5.187], [8.383, 5.946, 10.106], [1.776, 1.462, 10.185], [8.597, 4.931, 5.487], [5.852, 4.152, 14.511], [7.572, 2.385, 9.388], [10.381, 3.309, 12.3], [0.085, 3.268, 6.099], [5.365, 7.252, 12.818], [5.426, 8.702, 10.624], [8.351, 9.051, 7.343], [9.152, 0.88, 7.929], [5.559, 10.349, 6.72], [-0.026, 1.772, 11.836], [9.931, 6.005, 12.09], [2.138, 6.81, 7.363], [1.878, 9.453, 9.343], [0.546, 7.505, 10.56], [2.549, 1.43, 12.699], [1.749, 6.692, 12.617], [9.245, 4.48, 8.071], [2.243, 1.184, 7.753], [7.773, 6.522, 7.438], [8.551, 5.361, 11.611], [5.742, 8.718, 12.239], [9.147, 3.828, 6.563], [1.614, 5.299, 5.304], [1.364, 0.985, 11.661], [8.038, 7.598, 5.102], [1.598, 0.23, 5.351], [6.657, 4.666, 8.698], [1.607, 3.85, 6.109], [4.051, 5.562, 8.621], [10.165, 6.702, 6.467], [6.602, 9.758, 5.58], [6.281, 2.159, 10.364], [1.216, 6.734, 6.028], [-0.119, 2.497, 16.288], [4.931, 1.643, 14.362], [5.257, 9.895, 9.54], [2.69, 1.112, 6.184], [5.579, 5.776, 12.206], [8.93, 3.77, 11.772], [0.672, 9.035, 10.341], [3.959, 0.32, 9.604], [0.225, 1.781, 14.83], [8.066, 5.465, 8.619], [5.033, 3.145, 9.839], [6.386, 2.571, 11.948], [8.619, 6.443, 6.065], [5.19, 9.317, 7.952], [2.451, 5.576, 8.375], [8.099, 9.102, 5.731], [5.129, 4.538, 21.914], [3.66, 8.038, 23.301], [2.364, 2.791, 23.676], [4.353, 7.884, 18.946], [4.806, 9.788, 23.727], [6.882, 8.509, 17.889], [2.787, 3.98, 14.838], [7.659, 4.539, 21.724], [8.034, 9.24, 15.523], [6.246, 6.288, 22.205], [0.995, 2.791, 22.201], [1.11, 2.85, 20.112], [3.255, 10.069, 18.764], [7.823, 2.837, 15.418], [0.996, 9.79, 22.199], [0.241, 6.27, 17.753], [10.057, 2.788, 23.728], [2.098, 1.124, 19.645], [7.324, 8.95, 12.602], [2.365, 9.793, 23.674], [2.363, 6.294, 23.675], [3.659, 1.038, 23.304], [8.056, 4.554, 19.598], [1.66, 8.073, 17.752], [2.474, 4.384, 19.632], [2.055, 9.207, 14.803], [4.312, 4.84, 19.109], [9.385, 4.718, 17.586], [5.212, 9.648, 18.212], [2.409, 8.04, 21.717], [1.226, 9.778, 20.138], [4.804, 6.287, 23.726], [8.266, 0.994, 17.435], [7.614, 6.291, 23.68], [6.666, 6.254, 19.848], [5.161, 3.065, 18.466], [-0.121, 4.54, 21.915], [6.26, 9.815, 20.083], [-0.12, 8.04, 21.914], [10.058, 9.79, 23.727], [8.91, 8.039, 23.307], [7.546, 0.832, 13.721], [6.484, 2.851, 20.155], [3.579, 0.203, 14.215], [9.347, 7.794, 17.857], [2.065, 9.911, 16.848], [3.658, 4.537, 23.305], [7.66, 1.04, 21.722], [8.75, 9.826, 19.301], [7.616, 2.792, 23.681], [7.661, 8.039, 21.722], [2.162, 2.998, 16.539], [1.534, 6.304, 19.824], [6.247, 2.79, 22.206], [8.84, 2.682, 19.181], [1.758, 1.302, 17.696], [4.308, 4.95, 12.819], [2.409, 1.04, 21.718], [5.131, 1.04, 21.914], [8.912, 1.038, 23.305], [-0.119, 1.04, 21.91], [0.994, 6.291, 22.201], [2.49, 8.201, 19.565], [4.806, 2.789, 23.731], [6.247, 9.789, 22.204], [7.54, 1.041, 19.536], [5.133, 8.039, 21.913], [8.909, 4.539, 23.308], [7.615, 9.792, 23.679], [8.014, 7.842, 19.575], [2.407, 4.54, 21.72], [10.056, 6.29, 23.729], [4.038, 10.101, 16.24], [8.625, 2.978, 17.066], [0.016, 9.971, 16.724], [3.574, 2.493, 19.627], [10.097, 8.394, 13.785], [9.233, 6.193, 19.744], [4.25, 5.224, 14.955], [1.644, 4.561, 17.76], [5.309, 6.324, 18.342], [8.833, 9.594, 17.255], [0.542, 6.543, 15.762], [8.644, 9.665, 13.83], [6.97, 3.962, 17.873], [5.871, 1.09, 18.312], [7.187, 5.507, 12.464], [4.707, 9.711, 12.999], [1.339, 7.466, 14.308], [1.161, 4.237, 11.86], [9.99, 0.511, 14.264], [2.823, 3.592, 12.8], [4.882, 5.739, 16.568], [3.125, 6.756, 14.761], [6.529, 2.43, 13.883], [1.806, 1.364, 15.177], [4.029, 2.841, 16.885]]}, "run_times": ["melt and quench of 2 cells with the learned potential PET-MAD, 64 runs (169 atoms): 2,224 to 4,476 s each on 4 vCPUs (AMD EPYC, Intel Xeon).", "r²SCAN relaxation, 128 runs (169 atoms): 119 to 1,225 s each on 16 vCPUs (AMD EPYC, Intel Xeon).", "HSE06 single point, 4 runs (169 atoms): 440 to 830 s each on 16 vCPUs (AMD EPYC, Intel Xeon)."]}